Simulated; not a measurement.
{"fragment": "HCl", "formula": "HCl", "covered_by": "Cl*, 4 in the cell, or 3.2 a nm²", "face": "tetragonal MoSi₂(112)", "about": "Part of a network of reactions for the thermal atomic layer deposition of MoSi2 on itself. The slab was cut from the crystal at rev-vdW-DF2's lattice (a = 3.215, c = 7.867 Å), and is 8.3 Å thick, with its lowest 57% of atoms held and Si outermost. In rev-vdW-DF2 it had the lowest surface energy of 19 endings of 9 low-index faces that aren't polar, each in its smallest cell, at chemical potentials midway between those of the film's equilibria with its two neighbouring solids. In rev-vdW-DF2's tests of this slab with Cl, CO and an adatom, a finer k-mesh than the energies' moved an energy of adsorption by up to 0.02 eV (1.8%), a wider cell (where the site was the same) by 0.03 eV (2.3%), and more held layers by 0.09 eV (7.4%), where the percentages are of those energies' mean size. Its outer atoms shift off their symmetric places, in patterns that lie within 0.02 eV a cell of one another. The film is taken to be this form of the crystal, though it may grow in another, or be amorphous.", "method": "Plane-wave PAW DFT in our DFT code. rev-vdW-DF2 made the structures and vibrations, from starts that learned potentials proposed, and r²SCAN+rVV10, optB88-vdW and RPBE are single points on those structures. optB88-vdW is close kin to rev-vdW-DF2, so their agreement shows little. RPBE has no dispersion, so it binds large fragments too weakly, to the slab and to each other. A star marks what is adsorbed. Energies are electronic, with no zero-point energy unless they say so. PET-MAD ran with D3 dispersion. The slab is Mo24Si60, with its lowest 48 atoms held, in a cell of 1.24 nm² by 25 Å, with a dipole correction. Its k-mesh is 2×2 shifted for structures and 3×3 for energies, which are extrapolated from a Gaussian smearing of 0.2 eV. Each energy had a search for lower electronic states. rev-vdW-DF2's also tested for a magnet, and the other methods have spin only where it found one. In a bond or a structure the slab's atoms are marked (s) and the layer's (l), and z is from the slab's highest atom under the layer alone. Atoms count as bonded within 1.22 times the sum of their covalent radii plus 0.1 Å, and hollows of different stacking aren't told apart. Wavenumbers are with the slab held still, so by the reduced mass the stretch of a bond to one of its atoms is too low, by up to about half where that atom is much the lighter. The layer is held still too, so the stretch of a heavy atom's bond to one of its light atoms can be several times too low. The layer's copies are spectators, and whatever the equation names is added to them. Every structure has that same count, which stay whole on the slab but are arranged anew, and its energy is taken against the layer alone, as its own search arranged it, which needn't be the lowest way. What is added can squeeze the spectators into the rest of a small cell, which can cost more than on a wide face at this coverage. Only a metal atom that is added, bare or in a complex, may bond to spectators, and not if one of its ligands is their like. Any other bond to one counts as another species, and so as another step. Whether such a layer would form, or last at a process's temperature, isn't tested here.", "the_layer_alone_in_rev-vdW-DF2": {"copies_by_their_bonds": {"Cl to 1 Si": 4}}, "known_errors": ["Against 9 binding energies of H, O and small molecules on Ru, Rh and Ir, derived from measurements, the mean absolute error was 0.33 eV (29% of the mean size) in rev-vdW-DF2, 0.49 (43%) in r²SCAN+rVV10, 0.33 (29%) in optB88-vdW and 0.29 (25%) in RPBE. In rev-vdW-DF2, all of them were too strong. RPBE's error is mostly that of NH₃ and two alkanes, which it binds too weakly or not at all. In rev-vdW-DF2, 7 differences between them of over 0.2 eV (0.61 on average) were 25% off, and 100% had the right sign. So rev-vdW-DF2 missed our pass mark (0.2 eV and 25%, with differences under 50% off and 85% right in sign). Trends between faces are barely tested. No measured case had a halogen, a precursor or a large ligand, or was on Mo or a compound.", "That check is of clean faces. Among spectators only two values were checked, water's binding among O on Ru and CO's barrier to burning among O on Rh (with 0.44 of a layer, against the measured 0.5), and the mean absolute error was 0.18 eV (20% of the mean size) in rev-vdW-DF2, 0.33 (37%) in r²SCAN+rVV10, 0.18 (21%) in optB88-vdW and 0.27 (30%) in RPBE. These are too few for a pass.", "A lower arrangement may exist. A fragment that is no step's reactant has seldom had such a start.", "Of 161 random states and tops on covered faces, a search twice as long from another seed found one lower by over 0.1 eV for 29 (18%), by 1.12 eV at most, and only a higher one for 25. It found one for 1 of the 2 that had none.", "In 14 random cases with no spin in the narrower cells, VASP's r²SCAN+rVV10 gave the saddles' heights over their two ends within 0.008 eV of this program's on average (1.0% of their mean size), and 0.04 eV at worst."], "search": "The learned potential PET-MAD relaxed 56 starts, and then 32 changes to the lowest. Another learned potential relaxed the lowest again. DFT relaxed 5 of the proposed structures.", "reaction": "HCl(g) → HCl*", "its_energy_eV": {"covered": {"rev-vdW-DF2": -0.37, "r²SCAN+rVV10": -0.36, "optB88-vdW": -0.4, "RPBE": -0.03, "range": "0.37 eV, 128% of their mean size (0.04 eV without RPBE)", "signs": "too near zero to tell"}, "clean": {"rev-vdW-DF2": -0.27, "r²SCAN+rVV10": -0.29, "optB88-vdW": -0.3, "RPBE": 0.01}}, "rise_from_the_clean_face_eV": {"rev-vdW-DF2": -0.09, "r²SCAN+rVV10": -0.07, "optB88-vdW": -0.09, "RPBE": -0.04, "range": "0.05 eV, of values near zero (0.02 eV without RPBE)", "signs": "agree"}, "in_rev-vdW-DF2": {"bonded": "no bond to the slab", "bonded_on_the_clean_face": "no bond to the slab", "bonds_to_the_slab_Å": "none, and the nearest contact is 2.93 Å", "own_bonds_Å": {"Cl1–H2": 1.32}, "bader_charge_e": 0.02, "bader_charges_e": {"Cl1": -0.3, "H2": 0.32}, "work_function_eV": {"the_layer_alone": 5.52, "with_it": 5.42}, "wavenumbers_cm-1": "31 69 78 361 488 2525", "to_the_nearest_spectators_Å": ["H2–Cl(l) 2.33", "Cl1–Cl(l) 4.65", "Cl1–Cl(l) 4.66"], "structure_Å": "Cl1 0.00 0.00 2.67; H2 -0.90 -0.93 2.42; Cl(l) -2.52 -2.57 2.10; Cl(l) -2.64 3.78 2.10; Cl(l) 3.79 -2.64 2.09"}, "run_times": ["a search for a fragment's layers with the learned potential PET-MAD (102 atoms): 1,778 s on 16 vCPUs (AMD EPYC).", "anneals by molecular dynamics, and relaxations with a learned potential, and not DFT (88 atoms): 95 s on one shared H100.", "relaxations with a learned potential, and not DFT, 2 runs (88 to 90 atoms): 1 to 2 s each on one shared H100.", "rev-vdW-DF2 relaxation of a slab in our DFT code, 7 runs (88 to 90 atoms): 63 to 212 s each on 16 vCPUs (AMD EPYC, Intel Xeon).", "rev-vdW-DF2 single point on a slab in our DFT code, with a search for lower electronic states, 3 runs (88 to 90 atoms): 23 to 280 s each on 16 vCPUs (AMD EPYC).", "a search for a fragment's poses with the learned potential PET-MAD (86 atoms): 168 s on 16 vCPUs (AMD EPYC).", "a search for a fragment's poses among spectators with the learned potential PET-MAD (90 atoms): 233 s on 16 vCPUs (AMD EPYC).", "r²SCAN+rVV10 single point on a slab in our DFT code, with a search for lower electronic states, 2 runs (88 to 90 atoms): 82 to 254 s each on 16 vCPUs (AMD EPYC, Intel Xeon).", "optB88-vdW single point on a slab in our DFT code, with a search for lower electronic states, 2 runs (88 to 90 atoms): 28 to 144 s each on 16 vCPUs (AMD EPYC, Intel Xeon).", "RPBE single point on a slab in our DFT code, with a search for lower electronic states, 2 runs (88 to 90 atoms): 27 to 28 s each on 16 vCPUs (AMD EPYC).", "rev-vdW-DF2 force constants of an adsorbate by finite differences in our DFT code (90 atoms): 347 s on 16 vCPUs (Intel Xeon)."]}